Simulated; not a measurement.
{"formula": "BaSrSiS4", "space_group": "P2_1/m", "property": "lattice thermal conductivity", "of": {"temperature_K": 300}, "method": {"name": "the phonons' Boltzmann equation with three-phonon, four-phonon and isotope scattering, and wave-like tunnelling between branches, on forces from r²SCAN+rVV10", "program": "The DFT code, phono3py 4.13 and FourPhonon 1.3, with our own scripts for the force constants", "known_error": "In our test of r²SCAN near 300 K on 7 crystals with such strongly damped phonons, it was typically a factor of 1.4 from the measured value, and mostly too low."}, "notes": ["Ba and Sr are ordered here on sites with like surroundings, over which a real sample may mix them at random. The conductivity is the ordered model's. Scattering by disorder is left out, so the disordered alloy's may be several times lower, above all where it mixes unlike masses.", "The conductivity is a mean over directions, for the perfect lattice as it is at 0 K, whether or not that survives to this temperature.", "The force constants were fitted to the forces in 100 randomly displaced supercells, with Born charges found by perturbation theory with r²SCAN.", "The strongest bonds set the cubic forces' share, which says little of a loosely held atom.", "The carriers' medians are weighted by the heat that each mode carries, and that of the free path needn't be the product of the other two. These medians follow whichever modes still carry the heat, so more scattering can raise them.", "Branches are counted from the lowest at each wavevector.", "The phonons' mesh has 567 wavevectors, and a listed mode's share of the heat is that of all its equivalent wavevectors together. The modes nearest Γ also stand for the longer waves that the mesh misses, so their shares, and those of the lowest frequencies, depend on the mesh. The four-phonon rates are sampled at random, so the lifetime and share of a mode that is scattered mostly that way can be far off.", "Tunnelling between branches is in the conductivity, and is left out of the shares of the heat and of the medians.", "An element's sites are numbered in the order in which the structure lists them.", "Wavevectors q are in the reciprocal axes of the conventional cell.", "The remaining notes are on the crystal's structure and ground state.", "The gap in r²SCAN+rVV10 is typically 20 to 30% too narrow, by our tests."], "caution": "Some of these results are doubtful; see the notes after them.", "values": {"conductivity_W_per_m_K": 0.69, "conductivity_by_axis_W_per_m_K": {"a": 0.53, "b": 0.72, "c": 0.82}, "isotopically_pure_conductivity_W_per_m_K": 0.71, "conductivity_in_100_nm_grains_W_per_m_K": 0.6, "conductivity_by_axis_within_one_100_nm_grain_W_per_m_K": {"a": 0.49, "b": 0.68, "c": 0.63}, "frequency_below_which_heat_is_carried_in_100_nm_grains_cm-1": {"50%": 52, "90%": 232}, "percent_of_heat_by_the_lowest_three_branches_in_100_nm_grains": 48, "lattice_thermal_diffusivity_mm2_per_s": 0.48, "isochoric_heat_capacity_MJ_per_m3_K": 1.45, "heat_carriers": {"median_free_path_nm": 5.3, "median_speed_km_per_s": 2.3, "median_lifetime_ps": 2.5, "percent_of_heat_capacity_that_carries_half_the_heat": 0.89}, "frequency_below_which_heat_is_carried_cm-1": {"50%": 43, "90%": 189}, "percent_of_heat_by_frequency_cm-1": {"0 to 50": 56, "50 to 100": 22, "100 to 150": 5, "150 to 200": 7, "200 to 250": 3, "250 to 300": 2, "300 to 350": 0, "350 to 400": 0, "400 to 450": 0, "over 450": 5}, "percent_of_heat_by_branch": {"1": 21, "2": 19, "3": 12, "4": 15, "5": 2, "6": 2, "7 to 42": 29}, "modes_that_carry_the_most_heat": [{"branch": 1, "at": "q = (1/9, 0, −1/7)", "equivalent_wavevectors": 2, "frequency_cm-1": 12, "speed_km_per_s": 2.9, "lifetime_ps": 67, "percent_of_heat": 8.5}, {"branch": 4, "at": "q = (0, 0, 1/7)", "equivalent_wavevectors": 2, "frequency_cm-1": 28, "speed_km_per_s": 4.7, "lifetime_ps": 20, "percent_of_heat": 6.6}, {"branch": 2, "at": "q = (0, 0, 1/7)", "equivalent_wavevectors": 2, "frequency_cm-1": 16, "speed_km_per_s": 3.9, "lifetime_ps": 11, "percent_of_heat": 2.4}, {"branch": 2, "at": "q = (1/9, 1/9, 0)", "equivalent_wavevectors": 4, "frequency_cm-1": 24, "speed_km_per_s": 3.0, "lifetime_ps": 10, "percent_of_heat": 2.2}, {"branch": 2, "at": "q = (0, 1/9, 0)", "equivalent_wavevectors": 2, "frequency_cm-1": 14, "speed_km_per_s": 2.6, "lifetime_ps": 22, "percent_of_heat": 2.1}, {"branch": 1, "at": "q = (0, 0, 1/7)", "equivalent_wavevectors": 2, "frequency_cm-1": 15, "speed_km_per_s": 2.5, "lifetime_ps": 19, "percent_of_heat": 1.8}, {"branch": 2, "at": "q = (1/9, 0, 0)", "equivalent_wavevectors": 2, "frequency_cm-1": 19, "speed_km_per_s": 3.7, "lifetime_ps": 8.6, "percent_of_heat": 1.7}, {"branch": 3, "at": "q = (0, 1/9, 0)", "equivalent_wavevectors": 2, "frequency_cm-1": 24, "speed_km_per_s": 4.2, "lifetime_ps": 5.6, "percent_of_heat": 1.4}], "heat_capacity_weighted_anharmonic_linewidth_percent_of_frequency": 7.1, "that_linewidth_without_four_phonon_scattering_percent": 4.0, "cubic_forces_at_classical_thermal_displacements_percent_of_harmonic": 17, "four_phonon_percent_of_heat_carrying_phonons_scattering": 31, "tunnelling_percent_of_conductivity": 25}, "structure": {"cell": {"a": 6.552, "b": 6.684, "c": 8.597, "beta": 108.87}, "sites": [["Ba", "2e", 0.2116, 0.25, 0.4226], ["Sr", "2e", 0.283, 0.25, 0.9544], ["Si", "2e", 0.7088, 0.25, 0.7994], ["S", "2e", 0.8799, 0.25, 0.0546], ["S", "2e", 0.908, 0.25, 0.6467], ["S", "4f", 0.5006, 0.4998, 0.2562]], "relaxed_in": "r²SCAN+rVV10", "starting_structure": "a calculated one from the Alexandria database"}, "ground_state": {"method": "r²SCAN+rVV10", "program": "dft", "energy_above_hull_meV_per_atom": 0, "magnetic_order": "none"}, "notes_on_the_results": {"notes": ["The conductivity would be 77% higher without four-phonon scattering, and unchanged in the relaxation-time approximation. The rise without four-phonon scattering is more than those collisions' share suggests, partly since it rests on modes with little other scattering, which are sampled coarsely.", "Our own correction for the longest sound waves, which phono3py's mesh samples poorly, gives 11% of the conductivity.", "The grains' walls are taken to scatter every phonon. The conductivity in grains includes 0.18 W/(m K) of tunnelling, which was calculated again with the walls' scattering added to the modes' widths. The values by axis within one grain include tunnelling.", "Tunnelling isn't calculated again for the mean values without four-phonon scattering and with one isotope of each element, but is held at 0.18 W/(m K).", "By the fitted force constants, the lowest optical mode at Γ is 25 cm⁻¹, moving the atoms mostly along b, with 64% of its kinetic energy on S (50% on S1 and 11% on S3) and 33% on Sr; and the lowest mode of the waves that double the cell, at q = (1/2, 0, 0), is 20 cm⁻¹, moving the atoms mostly along b, with 63% of its kinetic energy on S (49% on S1 and 13% on S3), 20% on Sr and 13% on Ba. Under 40 cm⁻¹ the fit can be off by tens of cm⁻¹, and can hide a weak instability. A mode can be low because its atoms are heavy, so these shares needn't show which atom is held most loosely.", "At 300 K its phonons are strongly damped. Heat then also shifts their frequencies, which is left out, and can change the value by a third or more.", "A separate calculation of its harmonic spectrum, by frozen waves, found no imaginary mode at its own wavevectors."]}, "run_times": {"this_property": ["Drawing of randomly displaced supercells: 2 s on 4 vCPUs (AMD EPYC).", "r²SCAN+rVV10 single point, 104 runs: from 7 s (42 atoms, 2×2×2 k-mesh) to 25 s (70 atoms, 2×2×2 k-mesh) on 16 vCPUs (AMD EPYC), summing to 24 min.", "r²SCAN DFPT permittivity and Born charges with their ground state (14 atoms, 24 k-points, 72-point k-mesh for the density and further k-points of its own for the field's response): 44 s on 16 vCPUs (AMD EPYC).", "phono3py and FourPhonon, phonon Boltzmann transport with three-phonon scattering and randomly sampled four-phonon processes, after a fit of force constants to given forces (14 atoms, 567 three-phonon q-points): 5.0 min on 16 vCPUs (AMD EPYC).", "Together these used 8.0 vCPU-hours."]}}